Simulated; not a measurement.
{"formula": "Co2NbAl", "space_group": "Fm-3m", "property": "relaxed structure and formation energy", "method": {"name": "r²SCAN", "program": "dft", "known_error": "On magnetic metals in our tests, it missed measured formation enthalpies by 0.08 eV per atom and volumes by 2% on average."}, "notes": ["A learned potential took the relaxation's first steps, and DFT finished it. No distortion of lower symmetry was looked for, except any that an order of spins or orbitals brings, so the crystal may be unstable against one.", "The hull is built from a list of measured and predicted phases of these elements, in the same method. Most of those were relaxed by a learned potential and then loosely by DFT, which in a few left the potential's cell as it was.", "In our tests the cohesive energies of 22 transition metals missed by 0.4 eV per atom on average, and a compound carries its elements' errors in proportion.", "The states at the Fermi level are averaged over about 0.1 eV.", "Our list of phases has no other structure of this formula, so none was compared.", "r²SCAN puts the magnetic metals Cr, Fe and Co too low in energy beside many of their compounds, so one that has been made can seem unstable, most of all where that element is among its competing phases. In our tests, the formation energies of CoSb, Co₂P, Zr₂Co, HfCo₂, FeGe, FeSi and Cr₃Si lay about 0.1 to 0.2 eV per atom above measured ones, but those of Pt's alloys with Cr or Fe (CrPt₃, FePt, FePt₃ and Fe₃Pt) lay about as far below.", "r²SCAN can give a metal moments that are too large, or that the real one lacks, and can choose the wrong order."], "structure": {"cell": {"a": 5.935}, "sites": [["Co", "8c", 0.25, 0.25, 0.25], ["Nb", "4a", 0, 0, 0], ["Al", "4b", 0.5, 0.5, 0.5]], "relaxed_in": "r²SCAN", "before_relaxation": {"source": "a calculated one from the Materials Project", "space_group": "Fm-3m", "cell": {"a": 5.948}, "sites": [["Co", "8c", 0.25, 0.25, 0.25], ["Nb", "4a", 0, 0, 0], ["Al", "4b", 0.5, 0.5, 0.5]]}}, "values": {"formation_energy_eV_per_atom": -0.458, "energy_above_hull_meV_per_atom": 0, "cohesive_energy_eV_per_atom": 5.33, "band_gap_eV": 0.0, "states_at_fermi_level_per_eV_per_atom": 0.2, "unenhanced_sommerfeld_coefficient_mJ_per_K2_per_mol_of_atoms": 0.48, "density_g_per_cm3": 7.55, "volume_Å3_per_atom": 13.07, "magnetic_order": "ferromagnetic", "kind_of_order_is_decided_in_this_method": true, "net_moment_μB_per_formula_unit": 2.0, "dimensions_of_bonding": 3, "is_polar": false, "nearest_neighbours_Å": {"Co–Al": 2.57, "Co–Nb": 2.57}, "neighbours": {"Co": "4 Al at 2.57 Å, 4 Nb at 2.57 Å and 6 Co at 2.97 Å", "Nb": "8 Co at 2.57 Å and 6 Al at 2.97 Å", "Al": "8 Co at 2.57 Å and 6 Nb at 2.97 Å"}, "lowest_mixture_of_other_formulas": [{"formula": "NbCo6Al5", "space_group": "Cmmm", "share_of_atoms": 0.6, "formation_energy_eV_per_atom": -0.472, "structure_is_from": "Alexandria"}, {"formula": "NbCo", "space_group": "Pm-3m", "share_of_atoms": 0.4, "formation_energy_eV_per_atom": -0.127, "structure_is_from": "the Materials Project"}], "energy_above_that_mixture_meV_per_atom": -123}, "measured": ["The measured magnetic order is ferromagnetic, at 2 K, from magnetisation curves, on an annealed ingot (Gui et al., Advanced Science, 2023).", "The measured Curie temperature is 393 K, from magnetisation against temperature, on an annealed ingot (Gui et al., Advanced Science, 2023).", "A real order can be non-collinear, or repeat over a longer distance than any of the few arrangements that are calculated.", "Measured: saturation moment per atom 0.338 μB (L2_1).", "Measured: saturation moment per atom 0.338 μB (at 4.2 or 5 K)."], "notes_on_the_results": {"notes": ["The formation energy is relative to ferromagnetic fcc Co (lower in r²SCAN than its usual form), bcc Nb and fcc Al.", "The relaxed crystal is itself among the listed phases, one from the Materials Project, and the Materials Project or the COD lists a sample in its space group.", "Its electrons could fill whole bands, but these overlap the next by at least 1.16 eV."]}, "run_times": {"relaxation_and_ground_state": ["r²SCAN single point, 10 runs: from 1 s (4 atoms, 1,024 k-points, light settings) to 92 s (8 atoms, 810 k-points, spin-polarised) on 4 vCPUs (AMD EPYC), summing to 2.7 min.", "r²SCAN single point, 2 runs (16 atoms, spin-polarised): 6 s (256 k-points, light settings) and 15 s (432 k-points) on 16 vCPUs (AMD EPYC).", "r²SCAN relaxation (4 atoms, 9×9×9 k-mesh, spin-polarised, 4 steps): 27 s on 4 vCPUs (Intel Xeon).", "r²SCAN relaxation, 4 runs (spin-polarised): from 11 s (4 atoms, 16×16×16 k-mesh, 3 steps) to 42 s (16 atoms, 196 k-points, 5 steps) on 16 vCPUs, summing to 84 s.", "r²SCAN single point with band energies, 2 runs (4 atoms, 16×16×16 k-mesh, spin-polarised): 15 s (bands at 5 k-points) and 36 s (bands at 145 k-points) on 4 vCPUs (AMD EPYC).", "Together these used 44 vCPU-minutes."]}}